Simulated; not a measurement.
{"formula": "Pd6Zn5Sb", "space_group": "Cmmm", "property": "plasma frequency and Fermi velocity", "method": {"name": "r²SCAN", "program": "The DFT code and BoltzTraP2 26.3.1", "known_error": "In our tests on 28 metals, its plasma frequencies missed the measured ones by 13% in the median and were mostly too high, most of all in the magnets Fe and FeSn, at 1.7 and 2.6 times the measured."}, "notes": ["BoltzTraP2 interpolated the bands from 1367 irreducible k-points. The sums over the Fermi surface are at 300 K, without spin–orbit coupling. The plasma frequency is Drude's, unscreened. All electrons are taken to have one mean free path λ, which isn't calculated. Correlations that make electrons heavier are left out."], "values": {"plasma_frequency_eV": 5.18, "rms_fermi_velocity_1e5_m_per_s": 6.4, "resistivity_times_mean_free_path_1e-16_ohm_m2": 13.5, "lowest_plasma_frequency_eV": 4.71, "highest_plasma_frequency_eV": 5.96, "resistivity_times_mean_free_path_along_best_axis_1e-16_ohm_m2": 11.1, "resistivity_times_mean_free_path_along_worst_axis_1e-16_ohm_m2": 16.1}, "structure": {"cell": {"a": 4.125, "b": 12.45, "c": 6.886}, "sites": [["Pd", "4k", 0, 0, 0.228], ["Pd", "8n", 0, 0.332, 0.2432], ["Zn", "2b", 0.5, 0, 0], ["Zn", "4i", 0, 0.1695, 0], ["Zn", "4j", 0, 0.1743, 0.5], ["Sb", "2c", 0.5, 0, 0.5]], "relaxed_in": "r²SCAN", "starting_structure": "a calculated one from the Alexandria database"}, "ground_state": {"method": "r²SCAN", "program": "dft", "energy_above_hull_meV_per_atom": 64, "magnetic_order": "none"}, "notes_on_the_results": {"notes": ["The plasma frequency is 5.96 eV along c, 4.76 along b and 4.71 along a, with a root mean square of 5.18. On their own k-mesh, these sums have 0.37 states per eV and atom at the Fermi level.", "The resistivity times λ is 11.1 × 10⁻¹⁶ Ω m² along c, 14.4 along a and 16.1 along b, with a harmonic mean of 13.5.", "The remaining notes are on the crystal's structure and ground state.", "The crystal's relaxation began in space group P2/m with 12 atoms in the primitive cell, and ended within 0.03 Å of the higher symmetry of space group Cmmm."]}, "run_times": {"this_property": ["r²SCAN single point with band energies, 8 runs (12 atoms, 240 k-points): from 7 s (bands at 88 k-points) to 36 s (bands at 683 k-points) on 16 vCPUs, summing to 2.7 min.", "BoltzTraP2, band interpolation and Boltzmann transport, 4 runs (12 atoms, 7 bands): from 6 s (88 irreducible k-points) to 21 s (1,367 irreducible k-points) on 4 vCPUs (AMD EPYC), summing to 44 s.", "Together these used 47 vCPU-minutes."]}}